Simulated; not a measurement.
{"formula": "TaPd9Sn2", "space_group": "P4/mmm", "property": "plasma frequency and Fermi velocity", "method": {"name": "r²SCAN", "program": "The DFT code and BoltzTraP2 26.3.1", "known_error": "In our tests on 28 metals, its plasma frequencies missed the measured ones by 13% in the median and were mostly too high, most of all in the magnets Fe and FeSn, at 1.7 and 2.6 times the measured."}, "notes": ["BoltzTraP2 interpolated the bands from 702 irreducible k-points. The sums over the Fermi surface are at 300 K, without spin–orbit coupling. The plasma frequency is Drude's, unscreened. All electrons are taken to have one mean free path λ, which isn't calculated. Correlations that make electrons heavier are left out."], "values": {"plasma_frequency_eV": 2.24, "rms_fermi_velocity_1e5_m_per_s": 3.37, "resistivity_times_mean_free_path_1e-16_ohm_m2": 35.5, "lowest_plasma_frequency_eV": 1.43, "highest_plasma_frequency_eV": 2.56, "resistivity_times_mean_free_path_along_best_axis_1e-16_ohm_m2": 28.3, "resistivity_times_mean_free_path_along_worst_axis_1e-16_ohm_m2": 71.5}, "structure": {"cell": {"a": 3.972, "c": 11.98}, "sites": [["Ta", "1a", 0, 0, 0], ["Pd", "1c", 0.5, 0.5, 0], ["Pd", "2e", 0, 0.5, 0.5], ["Pd", "2h", 0.5, 0.5, 0.3287], ["Pd", "4i", 0, 0.5, 0.1578], ["Sn", "2g", 0, 0, 0.3353]], "relaxed_in": "r²SCAN", "starting_structure": "a calculated one from the Alexandria database"}, "ground_state": {"method": "r²SCAN", "program": "dft", "energy_above_hull_meV_per_atom": 3, "magnetic_order": "none"}, "notes_on_the_results": {"notes": ["The plasma frequency is 2.56 eV in the ab plane and 1.43 along c, with a root mean square of 2.24. On their own k-mesh, these sums have 0.27 states per eV and atom at the Fermi level.", "The resistivity times λ is 28.3 × 10⁻¹⁶ Ω m² in the ab plane and 71.5 along c, with a harmonic mean of 35.5."]}, "run_times": {"this_property": ["r²SCAN single point with band energies (12 atoms, 256 k-points, bands at 56 k-points): 26 s on 4 vCPUs (AMD EPYC).", "r²SCAN single point with band energies, 6 runs (12 atoms, 256 k-points): from 13 s (bands at 126 k-points) to 27 s (bands at 320 k-points) on 16 vCPUs (AMD EPYC), summing to 2.1 min.", "BoltzTraP2, band interpolation and Boltzmann transport, 4 runs (12 atoms, 5 bands): from 4 s (56 irreducible k-points) to 7 s (702 irreducible k-points) on 4 vCPUs (AMD EPYC), summing to 20 s.", "Together these used 37 vCPU-minutes."]}}